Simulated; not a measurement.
{"material": "amorphous Hf₉₅Zr₅ oxide", "family": "optical oxide films and glasses", "design": {"base": "Hf", "second": "Zr", "second_percent": 5, "third": null, "third_percent": 0, "fourth": null, "fourth_percent": 0}, "nominal_atomic_percent": {"Hf": 31.67, "O": 66.67, "Zr": 1.67}, "method": "One cell of this glass, which learned potentials quenched from the melt and DFT then relaxed. One cell's values scatter about the glass's. Springs kept the hot anions from pairing. So fast a quench leaves more disorder than a real glass has, and the composition may really crystallise or unmix. VASP then calculated the cells in r²SCAN+rVV10 at one k-point, without spin. A cell counts as relaxed if no force is over 0.15 eV/Å. A learned potential proposes how the ions follow a strain or a field, and directions in which it slides are pinned. That can leave one cell's modulus a fifth too high. The moduli are Voigt's averages, an upper bound. Neighbours are counted within 1.32 times the cation's usual distance to its three nearest anions, and their means are over the cations. The mean bond length averages each kind of bond's median. The formation energy is from the elements' crystals and molecules, whose runs had their own cutoff and k-meshes, with no correction. The electrons' responses are plain r²SCAN's. The spectrum is of independent electrons on a finer mesh, with the empty bands raised by HSE06's shift. Tauc's line is fitted where α is 30,000 to 200,000 per cm, and no gap is given where it ends well below the cells' lowest transitions. The index is at 633 nm, from ε∞ in a finite field, with that spectrum's dispersion.", "check_against_measurements": {"summary": "Against measurements on dense films and bulk glasses of oxides and oxynitrides, this method's mean error, and its root-mean-square error in a change, were: density 1% low and 5% (45 cases); Young's modulus 18% low and 21% (29 cases); index 1% high and 3% (34 cases); dielectric constant κ 3% low and 37% (76 cases); Tauc gap 13% low and 23% (31 cases, and 1 with no value). Over amorphous materials of all sorts, they were 1% high and 2% for 50 bond lengths, and 1% high and 13% for 53 coordination numbers. No formation energy or thermal conductivity was compared.", "properties": {"density": {"bar": "met", "least_change_taken_as_resolved": "12%"}, "Young's modulus": {"bar": "missed, with an error in a change of 21% (23% among films), against a bar of 11% and 64% for predicting no change", "least_change_taken_as_resolved": "26%"}, "refractive index": {"bar": "missed, with an error in a change of 4.1% among films, against a bar of 3.5% and 19% for predicting no change", "least_change_taken_as_resolved": "7%"}, "dielectric constant κ": {"bar": "missed, with an error in a change of 37% (45% among films), against a bar of 15% and 90% for predicting no change", "least_change_taken_as_resolved": "57%"}, "Tauc gap": {"bar": "missed, with an error in a change of 23%, against a bar of 9% and 39% for predicting no change", "least_change_taken_as_resolved": "26%"}, "mean bond length": {"bar": "missed, with an error in a change of 2.7% among films, against a bar of 2% and 22% for predicting no change", "least_change_taken_as_resolved": "4%"}, "mean coordination number": {"bar": "missed, with an error in a change of 13% (15% among films), against a bar of 10% and 69% for predicting no change", "least_change_taken_as_resolved": "17%"}}}, "atoms_in_the_cell": {"Hf": 32, "O": 66, "Zr": 1}, "density_g_per_cm3": 9.167, "youngs_modulus_gpa": 113.986, "mean_coordination": 6.212, "mean_bond_length_angstrom": 2.097, "formation_energy_ev_per_atom": -3.716, "bulk_modulus_gpa": 82.32, "shear_modulus_gpa": 44.904, "failures": [], "structure_from_the_learned_potential": {"cubic_cell_side_angstrom": 10.786, "positions_angstrom": {"Hf": [[7.035, 10.691, 1.972], [3.307, 6.942, 5.542], [3.192, 6.633, 1.349], [8.321, 4.678, 6.421], [3.926, 0.332, 3.137], [1.193, 8.395, 3.774], [9.26, 7.778, 6.513], [8.578, 1.852, 9.457], [0.511, 2.544, 5.909], [8.577, 8.691, 10.164], [10.068, 2.357, 2.814], [4.079, 3.107, 4.879], [5.766, 7.282, 7.807], [0.91, 2.752, 10.597], [6.767, 3.046, 1.657], [9.324, 5.167, 0.816], [5.344, 5.779, 3.452], [9.348, 10.318, 4.351], [3.075, 5.311, 9.003], [7.224, 1.7, 6.54], [4.141, 9.242, 10.365], [6.265, 9.083, 4.94], [10.367, 10.566, 8.053], [0.906, 5.231, 3.226], [8.393, 7.102, 3.283], [4.476, 1.648, 9.587], [6.427, 6.574, 0.393], [10.627, 5.015, 8.608], [2.689, 10.447, 6.759], [6.203, 4.155, 8.95], [0.894, 10.279, 1.187], [3.717, 3.542, 1.491]], "O": [[1.429, 9.384, 8.071], [2.802, 4.887, 2.75], [10.513, 1.221, 4.526], [10.504, 9.021, 0.129], [2.815, 7.223, 10.164], [5.483, 9.836, 3.226], [2.172, 9.615, 10.584], [4.841, 7.907, 0.902], [5.329, 3.15, 0.219], [7.356, 0.019, 5.396], [4.356, 5.139, 5.131], [8.386, 7.177, 0.929], [4.783, 8.355, 6.047], [2.423, 9.894, 2.566], [4.892, 5.483, 1.441], [5.753, 1.407, 2.413], [6.527, 7.22, 4.253], [7.929, 9.154, 3.33], [4.75, 0.208, 0.216], [8.614, 0.857, 2.874], [2.34, 3.175, 5.776], [10.032, 8.162, 4.54], [7.983, 3.487, 8.156], [10.477, 6.228, 10.283], [10.713, 9.756, 2.876], [3.842, 6.413, 7.419], [2.749, 4.881, 0.239], [3.648, 0.456, 5.07], [1.325, 6.333, 8.226], [9.238, 6.118, 7.651], [1.437, 6.456, 4.762], [8.688, 6.161, 5.117], [8.644, 3.573, 2.127], [0.346, 3.956, 1.488], [3.679, 0.43, 8.28], [1.427, 7.198, 2.157], [9.125, 1.349, 7.435], [7.376, 4.712, 10.714], [0.435, 1.401, 1.463], [8.666, 10.562, 9.331], [7.138, 9.45, 0.502], [9.786, 3.63, 10.066], [5.417, 2.386, 6.07], [4.919, 8.818, 8.684], [3.234, 2.235, 3.048], [4.254, 3.597, 8.656], [1.501, 3.836, 8.958], [9.766, 9.815, 6.28], [3.854, 7.186, 3.492], [7.189, 7.421, 9.39], [7.348, 8.218, 6.636], [1.101, 0.839, 6.879], [5.358, 3.715, 3.15], [8.018, 3.029, 5.348], [10.762, 1.234, 9.631], [9.888, 8.465, 8.44], [9.935, 5.988, 2.603], [10.295, 3.95, 6.864], [2.842, 2.194, 0.141], [6.404, 1.815, 8.754], [7.665, 1.588, 0.514], [5.2, 5.901, 9.538], [0.125, 3.657, 4.156], [6.531, 5.341, 7.271], [2.242, 8.824, 5.433], [7.14, 5.721, 2.37]], "Zr": [[1.004, 8.008, 9.515]]}}, "structure_relaxed_by_dft": {"cubic_cell_side_angstrom": 10.75, "positions_angstrom": {"Hf": [[6.989, 10.672, 1.94], [3.263, 6.927, 5.53], [3.169, 6.609, 1.336], [8.299, 4.664, 6.389], [3.908, 0.342, 3.107], [1.189, 8.393, 3.728], [9.234, 7.749, 6.477], [8.551, 1.829, 9.446], [0.49, 2.519, 5.909], [8.543, 8.647, 10.106], [10.029, 2.347, 2.833], [4.066, 3.095, 4.884], [5.757, 7.245, 7.758], [0.907, 2.755, 10.577], [6.742, 3.076, 1.685], [9.293, 5.154, 0.816], [5.303, 5.773, 3.441], [9.306, 10.287, 4.334], [3.071, 5.284, 8.967], [7.228, 1.694, 6.532], [4.137, 9.219, 10.326], [6.214, 9.074, 4.915], [10.362, 10.525, 8.023], [0.891, 5.214, 3.216], [8.351, 7.099, 3.256], [4.47, 1.641, 9.587], [6.393, 6.545, 0.38], [10.594, 4.999, 8.571], [2.708, 10.395, 6.747], [6.186, 4.127, 8.915], [0.86, 10.274, 1.147], [3.703, 3.527, 1.496]], "O": [[1.456, 9.329, 8.038], [2.802, 4.891, 2.742], [10.498, 1.194, 4.521], [10.451, 8.995, 0.119], [2.831, 7.191, 10.11], [5.449, 9.806, 3.19], [2.166, 9.563, 10.561], [4.827, 7.876, 0.897], [5.318, 3.138, 0.231], [7.34, 0.017, 5.386], [4.327, 5.131, 5.116], [8.348, 7.156, 0.928], [4.737, 8.343, 6.029], [2.392, 9.876, 2.545], [4.868, 5.455, 1.429], [5.724, 1.428, 2.43], [6.487, 7.214, 4.217], [7.883, 9.143, 3.297], [4.747, 0.205, 0.278], [8.563, 0.877, 2.877], [2.325, 3.155, 5.776], [9.976, 8.142, 4.493], [7.955, 3.449, 8.105], [10.449, 6.219, 10.248], [10.66, 9.739, 2.834], [3.836, 6.379, 7.389], [2.728, 4.853, 0.233], [3.68, 0.463, 5.06], [1.326, 6.309, 8.184], [9.188, 6.096, 7.632], [1.409, 6.455, 4.743], [8.647, 6.147, 5.091], [8.635, 3.566, 2.103], [0.357, 3.971, 1.487], [3.688, 0.382, 8.308], [1.403, 7.169, 2.131], [9.156, 1.362, 7.412], [7.355, 4.687, 10.669], [0.439, 1.43, 1.485], [8.632, 10.521, 9.271], [7.107, 9.414, 0.475], [9.758, 3.609, 10.026], [5.429, 2.398, 6.08], [4.947, 8.781, 8.662], [3.207, 2.245, 3.061], [4.236, 3.558, 8.638], [1.496, 3.814, 8.925], [9.751, 9.774, 6.257], [3.816, 7.183, 3.483], [7.179, 7.356, 9.338], [7.321, 8.193, 6.585], [1.132, 0.832, 6.882], [5.337, 3.712, 3.159], [8.036, 2.997, 5.313], [0.003, 1.18, 9.66], [9.868, 8.431, 8.403], [9.888, 5.97, 2.598], [10.26, 3.958, 6.833], [2.836, 2.172, 0.151], [6.399, 1.8, 8.755], [7.638, 1.585, 0.526], [5.178, 5.864, 9.499], [0.127, 3.645, 4.163], [6.507, 5.312, 7.235], [2.214, 8.821, 5.406], [7.109, 5.674, 2.354]], "Zr": [[1.003, 7.969, 9.492]]}}, "run_times": ["melt and quench on the learned potential PET-MAD-S 1.6, 4 runs (99 atoms): 4,427 to 6,131 s each on 4 vCPUs (AMD EPYC).", "r²SCAN+rVV10 relaxation in VASP, 6 runs (99 atoms): 254 to 1,139 s each on 16 vCPUs (AMD EPYC, Intel Xeon).", "r²SCAN response to a field in VASP, 4 runs (99 atoms): 843 to 1,996 s each on 16 vCPUs (AMD EPYC, Intel Xeon).", "r²SCAN+rVV10 force constants in VASP, 4 runs (99 atoms): 534 to 1,005 s each on 16 vCPUs (AMD EPYC, Intel Xeon).", "r²SCAN+rVV10 elastic constants in VASP, 6 runs (99 atoms): 823 to 1,295 s each on 16 vCPUs (AMD EPYC, Intel Xeon).", "HSE06 levels in VASP, 4 runs (99 atoms): 173 to 1,068 s each on 16 vCPUs (AMD EPYC, Intel Xeon).", "r²SCAN optical spectrum in VASP, 4 runs (99 atoms): 512 to 818 s each on 16 vCPUs (AMD EPYC, Intel Xeon).", "melt and quench on the learned potential PET-MAD-S 1.6 (with VASP's single points, to correct its pressure), 2 runs (99 atoms): 7,315 to 7,684 s each on 4 vCPUs (AMD EPYC)."]}